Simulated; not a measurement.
{"defect": "interstitial H", "place": "0.4 Å into the monolayer MoS₂ from interface 1, monolayer MoS₂ under amorphous SiO₂", "stack": "amorphous SiO₂ on monolayer MoS₂", "series": ["interstitial H in a stack of amorphous SiO₂ on monolayer MoS₂, by its depth at interface 1, monolayer MoS₂ under amorphous SiO₂"], "model": "The clean cell has 183 atoms and is 12.7 × 11.0 Å in the plane. It repeats 6 Å of monolayer MoS₂ and 16 Å of amorphous SiO₂, with no vacuum. The periodic stack alternates unstrained monolayer MoS₂ with amorphous SiO₂, whose outermost O atoms are 14 Å apart, across van der Waals gaps. The oxide's faces have 2.9 hydroxyl groups per nm². The oxide was melted and quenched alone, between flat walls, on the learned potential NEP89, and then annealed on the learned potential PET-MAD, while a restraint kept the film from polarising along the normal. This one was chosen from 8 that r²SCAN+rVV10 relaxed, by their energies, gaps, built-in fields and odd coordinations. r²SCAN+rVV10 aged it by keeping whichever of 84 local disturbances lowered it, and relaxed its atoms and its period. It is one model of many possible local structures.", "method": "Plane-wave PAW DFT in our DFT code, with waves that fade out about a cutoff of 510 eV and end at 561, the one k-point (¼, ¼, ¼) and 0.01 eV of Gaussian smearing. The meta-GGA r²SCAN and the screened hybrid HSE06 each relaxed all the atoms, at a fixed lattice. In this stack r²SCAN has rVV10 and HSE06 has D3(BJ), and the others have no dispersion. In the model that corrects for periodic images, the sheet has its bulk crystal's permittivities over one layer's spacing, and a further 0.6 Å of vacuum, with smoothed edges, parts it from the insulator on each side. That width was fitted to the far atoms' potentials in 58 charged states of such stacks with glasses, and in five with h-BN. The learned potential PET-MAD, which knows no charge, relaxed 74 starts near this site and proposed 30 forms. Rough neutral single points, and then the relaxed states' orbitals, suggested which charges could be stable with the Fermi level between about -1.6 and 3.7 eV on HSE06's scale below. No charge past ±4 was tried, nor past ±2 in a cell that differs from the clean one only by an O atom or an added H. r²SCAN relaxed the likeliest forms, and some that were built by rule, with the charge +2, +1, 0 or −1. In each charge that it held, it also relaxed any new form among the lowest two that another learned potential found from those forms and 32 or more distortions. That search had two rounds, whose starts and forms are counted together, repeats included. The second had more and other distortions, and handed up to twice as many forms to r²SCAN. HSE06 relaxed the lowest of them and further starts, with the charge +1, 0 or −1. Each charge's lowest state was then solved again, in every functional, with a free spin and a search for lower electronic states. A charge counts only if it stays at the defect. Its periodic images are removed by this study's own solution of Komsa and Pasquarello's model, with a Gaussian charge and a fitted dipole between layers of calculated permittivity, lined up at the far atoms. As a check, HSE06 relaxed each state again in a cell of twice the area, without that search. A layer's band edges are calculated apart, in the same functional on a k-mesh, and lined up by the potential at its inner atoms. They are the bulk material's, and lack a thin layer's confinement, though a monolayer's are those of the lone sheet. A crystal's have r²SCAN's shift from spin–orbit coupling, which nothing else has, and a glass's lie in the tails of its bands. No energy has vibrations or temperature.", "known_errors": "Against 10 measured levels of dangling bonds at Si and SiC under SiO₂, HSE06 was 0.58 eV off on average (28% of the gap). That failed our check, as it did no better between like cases than predicting no change. On Si its +1/0 levels were on average 0.31 eV too low (28%), and its 0/−1 levels 0.13 eV too high (12%). On SiC those of a C adatom over a second-layer C, which may not be the measured centre, were 2.01 eV too high (62%). Against 46 measured levels of main-group defects in bulk crystals, placed in the middle of such stacks' channels, HSE06 gave a value for 43, and was 0.13 eV off on average (7% of the gap). That missed our marks, but beat predicting no change between like cases. Against 24 measured levels of transition metals placed likewise, HSE06 was 0.18 eV off on average (13% of the gap). That passed our check. Against 9 measured levels in insulators, which are less surely assigned, HSE06 gave a value for 7, and was 0.54 eV off on average (8% of the insulator's calculated gap), mostly too low. That missed our marks, but beat predicting no change between like cases. Against 36 measured valence offsets at insulators, HSE06 was 0.73 eV off on average (36% of their size), mostly too low. That missed our marks, but beat predicting no change between like cases. HSE06's isotropic hyperfine couplings were a median of 22% from 9 measured ones. That missed our marks, but beat predicting no change between like cases. This stack's HSE06 barrier for holes from MoS₂ into amorphous SiO₂, as a mean over its interfaces, is 1.17 eV (30%) under one laboratory's measurement. A 4×4 k-mesh moved r²SCAN's formation energies of seven defects by up to 0.03 eV (about 1%) in a stack on Si that is 12 Å wide, and a Si vacancy's by 0.18 eV (about 5%) in one of 11 Å. The search for forms had one round unless the method says two, and it can miss a lower one, above all in a glass. After one round, a harder search put some charge over 0.1 eV lower in r²SCAN in 18 of 70 random defects, by 0.55 eV on average (19% of those formation energies) and up to 1.3. After two, a third round did so in 8 of 50 others, by 0.47 eV on average (23% of those formation energies) and up to 1.0. A state with fewer than two unpaired electrons had our DFT code's light search for lower electronic states, and its standard one lowered none of 180 such states. In 139 defects, VASP's r²SCAN levels on the same structures differed by 0.02 eV on average (0.8% of the first layer's HSE06 gap).", "notes": ["In HSE06's charge +1 the whole sheet has slid along the film, as only so small a cell allows. That is in its energy.", "In charge +1 it lies 0.8 Å into the amorphous SiO₂ from interface 1, monolayer MoS₂ under amorphous SiO₂."], "conventions": "Edges, levels and orbitals count from each functional's own valence edge of monolayer MoS₂, where that layer comes nearest to the defect. A formation energy has the Fermi level there, and exchanges atoms with H₂ molecules. Atoms keep their numbers in the clean stack. The near atoms' places count from the defect's centre, with z across the layers. Each is at its periodic image nearest that, so a bond may cross the cell's edge. An IAO charge is an atom's charge in our DFT code's intrinsic atomic orbitals. A distortion leaves out any shift of the whole sheet against the film.", "band_edges_eV": {"HSE06": {"monolayer MoS₂": {"valence": 0.0, "conduction": 2.12}, "amorphous SiO₂": {"valence": -2.7, "conduction": 4.77}}, "HISS": {"monolayer MoS₂": {"valence": 0.0, "conduction": 2.14}, "amorphous SiO₂": {"valence": -3.33, "conduction": 5.21}}, "TASK": {"monolayer MoS₂": {"valence": 0.0, "conduction": 1.76}, "amorphous SiO₂": {"valence": -2.31, "conduction": 6.18}}, "r²SCAN": {"monolayer MoS₂": {"valence": 0.0, "conduction": 1.73}, "amorphous SiO₂": {"valence": -2.07, "conduction": 4.18}}}, "lowest held charges as the Fermi level rises through the gap of monolayer MoS₂": {"HSE06": ["+1", "−1"], "HISS": ["+1", "0", "−1"], "TASK": ["+1", "0", "−1"], "r²SCAN": ["+1", "0", "−1"]}, "charge_transition_levels": [{"charges": "+1/0", "eV": {"HSE06": 1.81, "HISS": 1.74, "TASK": 1.32, "r²SCAN": 1.55}, "against monolayer MoS₂": {"in the gap": ["HSE06", "HISS", "TASK", "r²SCAN"]}, "in_HSE06": {"both_charges_can_be_the_lowest": false, "mass_weighted_distortion_angstrom_root_u": 5.1, "note": "The two charges differ in their bonds, so the distortion and any relaxation energy include that rebonding, which may have a barrier.", "from the edges of monolayer MoS₂, eV": {"over_valence": 1.81, "under_conduction": 0.31}, "from the edges of amorphous SiO₂, eV": {"over_valence": 4.51, "under_conduction": 2.96}, "at the fixed atoms of charge 0": {"vertical_level_eV": 0.58, "relaxation_energy_eV": 1.24}, "eV in a cell of twice the area": 1.73}}, {"charges": "+1/−1", "eV": {"HSE06": 1.81, "HISS": 1.82, "TASK": 1.49, "r²SCAN": 1.57}, "against monolayer MoS₂": {"in the gap": ["HSE06", "HISS", "TASK", "r²SCAN"]}, "in_HSE06": {"both_charges_can_be_the_lowest": true, "mass_weighted_distortion_angstrom_root_u": 6.6, "note": "The two charges differ in their bonds, so the distortion and any relaxation energy include that rebonding, which may have a barrier.", "from the edges of monolayer MoS₂, eV": {"over_valence": 1.81, "under_conduction": 0.31}, "from the edges of amorphous SiO₂, eV": {"over_valence": 4.51, "under_conduction": 2.97}, "eV in a cell of twice the area": 1.8}}, {"charges": "0/−1", "eV": {"HSE06": 1.8, "HISS": 1.89, "TASK": 1.66, "r²SCAN": 1.59}, "against monolayer MoS₂": {"in the gap": ["HSE06", "HISS", "TASK", "r²SCAN"]}, "in_HSE06": {"both_charges_can_be_the_lowest": false, "note_on_the_distortion": "Its largest move is H180's, about 7 Å from the defect, and may be a rearrangement of the stack's own. The atoms within 5 Å of the defect give 1.9 Å√u.", "from the edges of monolayer MoS₂, eV": {"over_valence": 1.8, "under_conduction": 0.32}, "from the edges of amorphous SiO₂, eV": {"over_valence": 4.5, "under_conduction": 2.98}, "at the fixed atoms of charge 0": {"vertical_level_eV": 2.1, "relaxation_energy_eV": 0.3}, "at the fixed atoms of charge −1": {"vertical_level_eV": 1.57, "relaxation_energy_eV": 0.23}, "eV in a cell of twice the area": 1.88}}], "U = E(q+1) + E(q−1) − 2E(q), in eV, by q": {"0": {"HSE06": -0.02, "HISS": 0.15, "TASK": 0.34, "r²SCAN": 0.04}}, "charge_states": [{"charge": "+1", "formation_energy_eV": {"HSE06": -0.32, "HISS": -0.26, "r²SCAN": 0.02}, "in_HSE06": {"net_spin_moment_mu_B": 0, "atoms": [{"atom": "H184", "bonds_angstrom": {"O149": 0.987}, "iao_charge": 0.41}], "new_bonds_angstrom": {"O149–H184": 0.99}, "largest_move_of_a_host_atom_angstrom": {"within 5 Å": 0.57, "beyond": 0.56}, "included_correction_for_periodic_images_eV": 0.17, "near_atoms_angstrom": {"S24": [0.62, -0.61, -1.02], "S27": [-0.98, 2.14, -1.03], "S13": [-2.58, -0.6, -1.03], "Mo38": [0.62, 1.21, -2.56], "Mo23": [-0.98, -1.52, -2.55], "S39": [2.21, 2.12, -1.06], "H176": [1.86, 2.77, 1.08], "S10": [-1.0, -3.36, -1.02], "Mo35": [2.2, -1.53, -2.57], "Mo26": [-2.57, 1.22, -2.57], "S36": [3.79, -0.61, -1.04], "H177": [-3.78, 0.56, 1.31], "H184": [-1.83, -3.42, 1.15], "S21": [2.2, -3.36, -1.02], "S25": [0.61, -0.62, -4.1], "O94": [1.69, 3.55, 1.61], "O149": [-2.24, -3.45, 2.05], "S15": [-4.16, 2.14, -1.05]}}, "change of HSE06's formation energy in a cell of twice the area, eV": 0.09, "higher_forms_without_the_electronic_search": {"r²SCAN": [{"eV_higher": 0.32, "net_spin_moment_mu_B": 0, "new_bonds_angstrom": {"O130–H184": 0.98}}, {"eV_higher": 0.39, "net_spin_moment_mu_B": 0, "new_bonds_angstrom": {"S24–H184": 1.36}}, {"eV_higher": 0.45, "net_spin_moment_mu_B": 0, "new_bonds_angstrom": {"O106–H184": 0.98}}]}}, {"charge": "0", "formation_energy_eV": {"HSE06": 1.49, "HISS": 1.48, "r²SCAN": 1.57}, "in_HSE06": {"net_spin_moment_mu_B": 1, "atoms": [{"atom": "H184", "bonds_angstrom": {"S24": 1.377}, "iao_charge": 0.09}, {"atom": "Mo35", "bonds_angstrom": {"S25": 2.363, "S22": 2.368, "S37": 2.368, "S21": 2.395, "S36": 2.398, "S24": 2.707}, "iao_charge": 0.41, "iao_charge_in_the_clean_stack": 0.41}], "new_bonds_angstrom": {"S24–H184": 1.38}, "largest_move_of_a_host_atom_angstrom": {"within 5 Å": 0.24, "beyond": 0.07}, "hirshfeld_spins": {"Mo35": 0.67, "S24": 0.11}, "hyperfine_couplings_MHz": [{"atom": "H184", "isotope": "H-1", "isotropic": 212.6, "principal_values": [211.7, 212.0, 214.1]}, {"atom": "S24", "isotope": "S-33", "isotropic": 142.8, "principal_values": [130.7, 144.4, 153.2]}, {"atom": "Mo35", "isotope": "Mo-95", "isotropic": 39.2, "principal_values": [4.3, 33.1, 80.1]}, {"atom": "Mo45", "isotope": "Mo-95", "isotropic": -4.9, "principal_values": [-8.6, -4.4, -1.6]}], "localised_orbitals": [{"eV": 0.57, "spin": "up", "filling": 1.0, "share_on_the_near_atoms": 0.75, "largest_shares": {"Mo35": 0.36, "S24": 0.11, "H184": 0.08}}], "included_correction_for_periodic_images_eV": 0.0, "near_atoms_angstrom": {"H184": [0.0, 0.0, 0.0], "S24": [0.86, -0.5, -0.96], "S27": [-0.64, 2.22, -1.12], "S13": [-2.25, -0.56, -1.12], "Mo38": [0.96, 1.28, -2.62], "Mo23": [-0.63, -1.47, -2.62], "S10": [-0.62, -3.33, -1.12], "H176": [1.98, 2.82, 0.93], "S39": [2.59, 2.19, -1.15], "Mo26": [-2.21, 1.28, -2.66], "Mo35": [2.61, -1.51, -2.76], "O94": [1.64, 3.45, 1.57], "H177": [-3.86, 0.6, 1.42], "S25": [0.96, -0.56, -4.16], "S21": [2.57, -3.3, -1.17], "S36": [4.15, -0.58, -1.18], "S15": [-3.81, 2.19, -1.14], "S37": [4.17, -0.55, -4.26], "S22": [2.56, -3.34, -4.26]}}, "change of HSE06's formation energy in a cell of twice the area, eV": 0.0, "higher_forms_without_the_electronic_search": {"r²SCAN": [{"eV_higher": 0.6, "net_spin_moment_mu_B": 1}]}}, {"charge": "−1", "formation_energy_eV": {"HSE06": 3.29, "HISS": 3.37, "r²SCAN": 3.17}, "in_HSE06": {"net_spin_moment_mu_B": 0, "atoms": [{"atom": "H184", "bonds_angstrom": {"S24": 1.396}, "iao_charge": 0.02}], "new_bonds_angstrom": {"S24–H184": 1.4}, "largest_move_of_a_host_atom_angstrom": {"within 5 Å": 1.1, "beyond": 1.51}, "localised_orbitals": [{"eV": 1.63, "spin": "both", "filling": 1.0, "share_on_the_near_atoms": 0.73, "largest_shares": {"Mo35": 0.38, "S24": 0.08, "H184": 0.07}}], "included_correction_for_periodic_images_eV": -0.02, "near_atoms_angstrom": {"H184": [-0.17, 0.22, -0.08], "S24": [0.79, -0.34, -0.93], "S13": [-2.25, -0.43, -1.18], "S27": [-0.65, 2.34, -1.18], "Mo23": [-0.62, -1.33, -2.67], "Mo38": [0.94, 1.37, -2.67], "S10": [-0.6, -3.21, -1.19], "H176": [2.01, 2.94, 0.79], "S39": [2.59, 2.3, -1.23], "Mo26": [-2.23, 1.4, -2.72], "Mo35": [2.59, -1.38, -2.9], "O94": [1.67, 3.47, 1.52], "S21": [2.56, -3.14, -1.27], "S36": [4.1, -0.47, -1.26], "S25": [0.93, -0.43, -4.25], "S15": [-3.81, 2.32, -1.19], "H177": [-4.7, 0.24, 0.99]}}, "change of HSE06's formation energy in a cell of twice the area, eV": 0.08, "higher_forms_without_the_electronic_search": {"r²SCAN": [{"eV_higher": 0.03, "net_spin_moment_mu_B": 0, "new_bonds_angstrom": {"S13–H184": 1.41}}, {"eV_higher": 0.3, "net_spin_moment_mu_B": 0, "new_bonds_angstrom": {"Si71–H184": 1.51}}, {"eV_higher": 0.48, "net_spin_moment_mu_B": 0, "new_bonds_angstrom": {"Si59–H184": 1.5}}, {"eV_higher": 0.71, "net_spin_moment_mu_B": 0, "new_bonds_angstrom": {"Si56–H184": 1.55}}, {"eV_higher": 0.78, "net_spin_moment_mu_B": 0, "new_bonds_angstrom": {"Si80–H184": 1.5}}, {"eV_higher": 1.25, "net_spin_moment_mu_B": 0, "new_bonds_angstrom": {"Si67–H184": 1.52}}]}}], "charges_tried_and_not_held": {"r²SCAN": {"+2": "a hole lay in the stack's own filled states, wholly or in part"}}, "agreement_of_the_functionals": {"formation_energies_of_one_sign": "2 of 3"}, "run_times": ["r²SCAN relaxation in our DFT code, 19 runs (183 to 184 atoms): 63 to 705 s each on 16 vCPUs (AMD EPYC, AMD EPYC 9755, Intel Xeon, Intel Xeon 6975P-C).", "search of the defect's forms with the learned potential PET-MAD, 2 runs (184 atoms): 263 to 282 s each on 16 vCPUs (Intel Xeon).", "r²SCAN single point with a search for lower states in our DFT code (183 atoms): 199 s on 16 vCPUs (AMD EPYC).", "r²SCAN rough single points on the proposed forms in our DFT code, 4 runs (184 atoms): 68 to 107 s each on 16 vCPUs (AMD EPYC).", "relaxations with a learned potential, and not DFT, 6 runs (184 atoms): 4 to 6 s each on one shared H100.", "r²SCAN single point with a search for lower states in our DFT code, 4 runs (184 atoms): 14 to 18 s each on one H100.", "r²SCAN relaxation in our DFT code, 11 runs (183 to 184 atoms): 14 to 42 s each on one H100.", "HSE06 relaxation in our DFT code (183 atoms): 453 s on 16 vCPUs (AMD EPYC).", "HSE06 single point with a search for lower states in our DFT code (183 atoms): 909 s on 16 vCPUs (AMD EPYC).", "HSE06 relaxation in our DFT code, 6 runs (184 to 367 atoms): 18 to 51 s each on one H100.", "HSE06 single point with a search for lower states in our DFT code, 6 runs (184 atoms): 33 to 66 s each on one H100.", "HISS single point with a search for lower states in our DFT code, 3 runs (184 atoms): 56 to 72 s each on one H100.", "HISS single point with a search for lower states in our DFT code (183 atoms): 1,029 s on 16 vCPUs (AMD EPYC).", "TASK single point with a search for lower states in our DFT code, 3 runs (184 atoms): 14 to 18 s each on one H100.", "TASK single point with a search for lower states in our DFT code (183 atoms): 193 s on 16 vCPUs (AMD EPYC).", "HSE06 relaxation in our DFT code (366 atoms): 61 s on one H200."]}